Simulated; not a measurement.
{"formula": "YScCr2O6", "space_group": "R3", "property": "Bader charges", "method": {"name": "r²SCAN+U (U = 1 eV on Cr), with Bader's analysis of the density", "program": "our DFT code", "known_error": "In our tests on over 100 crystals, our DFT code's and VASP's mean charges of an element differed by 0.01 e in the median, and by about 0.3 e at most, in perchlorates, where our DFT code's match a calculation with all the electrons."}, "notes": ["A Bader charge is not an oxidation state: in a salt it's usually smaller, and in an alloy it also counts how the atoms share the space.", "Our own script averages the atoms' charges, and gives any maximum of the density on a bond between two like atoms of a non-metal or metalloid to those atoms.", "The remaining notes are on the crystal's structure and ground state.", "In our tests on oxides, the gap in r²SCAN with a U missed measured ones by 0.5 eV on average, and was about as often too wide as too narrow.", "r²SCAN+U can choose the wrong magnetic order, or give one to a crystal that really has none."], "values": {"mean_charges_e": {"Y": 2.23, "Sc": 2.1, "Cr": 1.86, "O": -1.34}, "mean_basin_volumes_Å3": {"Y": 12.3, "Sc": 8.8, "Cr": 7.7, "O": 12.2}}, "structure": {"cell": {"a": 5.29, "c": 13.541}, "sites": [["Y", "3a", 0, 0, 0], ["Sc", "3a", 0, 0, 0.4866], ["Cr", "3a", 0, 0, 0.2746], ["Cr", "3a", 0, 0, 0.7774], ["O", "9b", 0.0134, 0.3824, 0.5343], ["O", "9b", 0.0201, 0.607, 0.0373]], "relaxed_in": "r²SCAN+U (U = 1 eV on Cr)", "starting_structure": "a calculated one from the Alexandria database"}, "ground_state": {"method": "r²SCAN+U", "program": "our DFT code", "energy_above_hull_meV_per_atom": 63, "magnetic_order": "antiferromagnetic"}, "run_times": {"this_property": ["Our DFT code, r²SCAN+U single point with Bader charges (20 atoms, 196 k-points, spin-polarised): 24 s on 16 vCPUs (AMD EPYC)."]}}